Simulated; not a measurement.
{"formula": "Nb3In", "space_group": "P4/mmm", "property": "orbital make-up of the electronic states", "method": {"name": "r²SCAN, with Löwdin's projections of the states", "program": "our DFT code", "known_error": "In our tests on 61 crystals, our DFT code and VASP agreed within 0.05 eV on a centre and 1 point on a share nine times in ten, but another choice of orbitals often changes a share by 10 to 60% of itself, and typically moves a centre by 0.1 eV, or by 0.3 for an early metal's d and 0.7 for a metal's p."}, "notes": ["Our DFT code projects the states on free atoms' orbitals, made orthogonal by Löwdin's method, and our own script averages over energy, so counts and shares are approximate.", "A shell's centre is the mean energy of the middle 80% of its filled states, over all its element's atoms, and its marks are the means around their 10% and 90% points. Its count includes its share of the bonds, so a formally empty shell has one too.", "Energies are from the Fermi level, and states are counted down to −17 eV. A shell may have gaps between its marks, so its centre is a mean and needn't be a level. Weight in a distant band can pull a mark far out, and the centre too.", "Densities of states are of both spins, and are converged to about 5%, except beside narrow peaks and in dips. Those at the Fermi level are averaged over about 0.1 eV, so beside a steep edge they take in its tail.", "The rest of the states lies in shells that aren't named, such as most elements' outer s, or in no orbital, as between the atoms. Most metals' empty p shells aren't projected on, so their neighbours' counts and shares take in part of that weight.", "These states are calculated without spin–orbit coupling, which would split In 5p."], "values": {"filled_shells": {"Nb 4d": {"electrons_per_atom": 4.2, "centre_eV": -1.96, "lower_mark_eV": -3.8, "upper_mark_eV": -0.6}, "In 5s": {"electrons_per_atom": 1.0, "centre_eV": -6.41, "lower_mark_eV": -8.1, "upper_mark_eV": -3.3}, "In 5p": {"electrons_per_atom": 2.3, "centre_eV": -2.73, "lower_mark_eV": -5.9, "upper_mark_eV": -0.6}}, "states_at_the_fermi_level_per_eV_per_atom": 0.54, "mean_states_per_eV_per_atom_in_ranges_from_the_fermi_level": {"−1.5 to 0 eV": 0.96, "−0.3 to 0 eV": 0.42, "0 to 0.3 eV": 0.66, "0 to 1.5 eV": 0.82}, "shares_at_the_fermi_level_percent": {"Nb 4d": 80, "In 5p": 9, "In 5s": 1, "the rest": 10}, "states_at_the_fermi_level_per_eV_per_atom_of_its_element": {"Nb 4d": 0.58, "In 5s": 0.013, "In 5p": 0.2}}, "structure": {"cell": {"a": 3.435, "c": 6.39}, "sites": [["Nb", "1a", 0, 0, 0], ["Nb", "2h", 0.5, 0.5, 0.229], ["In", "1b", 0, 0, 0.5]], "relaxed_in": "r²SCAN", "starting_structure": "a calculated one from the Alexandria database"}, "ground_state": {"method": "r²SCAN", "program": "our DFT code", "energy_above_hull_meV_per_atom": 0, "magnetic_order": "none"}, "notes_on_the_results": {"notes": ["Within 1.5 eV of the Fermi level the density of states, per eV and atom and averaged over about 0.1 eV, is highest (1.57) at −1.25 eV. It stays above half of that from −2.38 to −0.78 eV, which reaches beyond those 1.5 eV. Within 1.5 eV of the Fermi level it is lowest (0.38) at −0.15 eV."]}, "run_times": {"this_property": ["Our DFT code, r²SCAN single point with density of states (4 atoms, 600 k-points, 3,971-point k-mesh for the density of states): 14 s on 4 vCPUs (AMD EPYC)."]}}